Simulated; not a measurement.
{"formula": "Sc6FeTe2", "space_group": "P-62m", "property": "vacancy", "of": {"defect": "Fe vacancy", "charge": 0}, "method": {"name": "r²SCAN supercell, relaxed in a fixed cell", "program": "dft", "known_error": "In 25 pure metals the vacancy's energy was 0.3 eV from the measured one on average and up to 1.1 eV off; no alloy or metallic compound was checked, and of magnetic compounds only two oxides, whose O vacancies were 0.3 and 0.9 eV too high."}, "notes": ["It is in a ferromagnetic supercell of 54 atoms that repeats every 10.9 Å.", "In the compound the chemical potential of Fe is at most its element's, and wherever it is lower, the vacancy costs less by as much.", "The values leave out spin–orbit coupling.", "The remaining notes are on the crystal's structure and ground state.", "r²SCAN can give a metal moments that are too large, or that the real one lacks, and can choose the wrong order."], "values": {"formation_energy_with_its_atom_put_in_its_element_eV": 0.78, "the_same_with_no_atom_moved_eV": 1.09, "element_as": "ferromagnetic bcc Fe (space group Im-3m)", "change_of_net_moment_muB": -1.8}, "structure": {"cell": {"a": 7.711, "c": 3.852}, "sites": [["Sc", "3f", 0.3905, 0, 0], ["Sc", "3g", 0.7645, 0, 0.5], ["Fe", "1a", 0, 0, 0], ["Te", "2d", "1/3", "2/3", 0.5]], "relaxed_in": "r²SCAN", "starting_structure": "a calculated one from the Materials Project"}, "ground_state": {"method": "r²SCAN", "program": "dft", "energy_above_hull_meV_per_atom": 0, "magnetic_order": "ferromagnetic"}, "notes_on_the_results": {"notes": ["Relaxing moves the nearest atoms: 9 Sc by between 0.17 Å inwards and 0.21 Å outwards. The distances that shorten by 0.4 Å or more, to under 3.6 Å, are 3 Sc–Sc from 3.85 to 3.41 Å.", "A learned potential (PET-OMat) gave DFT its first guess, and found no other low minimum by pushing the atoms around this vacancy."]}, "run_times": {"this_property": ["The learned potential PET-OMat, relaxations of a supercell with a vacancy (53 atoms, 1 defect position): 23 s on 16 vCPUs (AMD EPYC).", "r²SCAN relaxation in a fixed cell, 2 runs (3×3×3 k-mesh, spin-polarised): 95 s (54 atoms, 4 steps) and 3.0 min (53 atoms, 5 steps) on 16 vCPUs (Intel Xeon).", "r²SCAN single point, 3 runs (spin-polarised): from 1.9 min (53 atoms, 3×3×3 k-mesh) to 9.1 min (53 atoms, 175 k-points) on 16 vCPUs (Intel Xeon), summing to 14 min.", "r²SCAN single point (9 atoms, 162 k-points, spin-polarised): 47 s on 4 vCPUs (Intel Xeon).", "Together these used 5.1 vCPU-hours.", "Its runs, timed or not, include those on the perfect crystal, but not any shared ones behind its element's energy."]}}